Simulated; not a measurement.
{"formula": "Sr2Zn6Ge3", "space_group": "P-62m", "property": "relaxed structure and formation energy", "method": {"name": "r²SCAN", "program": "dft", "known_error": "On alloys and other crystals with few anions or none in our tests, it missed measured formation enthalpies by 0.05 eV per atom and volumes by 1.5% on average. Its competing phases and elements may have used any of our builds. Put on one zero, their energies agreed within 0.13 meV per atom in nine of ten, but about one magnetic run in fifty ended in another state."}, "notes": ["A learned potential took the relaxation's first steps, and DFT finished it. No distortion of lower symmetry was looked for, except any that an order of spins or orbitals brings, so the crystal may be unstable against one.", "The hull is built from a list of measured and predicted phases of these elements, in the same method. Most of those were relaxed by a learned potential and then loosely by DFT, which in a few left the potential's cell as it was.", "The states at the Fermi level are averaged over about 0.1 eV.", "A label such as Zn1 counts that element's sites, in the structure's order.", "The formation energy is relative to fcc Sr (ferromagnetic in r²SCAN, unlike the real metal; the moments lower that metal by about 8 meV per Sr atom), hcp Zn and diamond Ge.", "Our list of phases has no other structure of this formula, so none was compared."], "values": {"formation_energy_eV_per_atom": -0.382, "energy_above_hull_meV_per_atom": 10, "cohesive_energy_eV_per_atom": 2.57, "band_gap_eV": 0.0, "states_at_fermi_level_per_eV_per_atom": 0.19, "unenhanced_sommerfeld_coefficient_mJ_per_K2_per_mol_of_atoms": 0.44, "density_g_per_cm3": 5.97, "volume_Å3_per_atom": 19.85, "magnetic_order": "none", "dimensions_of_bonding": 3, "is_polar": false, "nearest_neighbours_Å": {"Zn–Zn": 2.48, "Zn–Ge": 2.52, "Sr–Ge": 3.25}, "neighbours": {"Sr": "6 Ge at 3.25 Å and 9 Zn (3 at 3.29 and 6 at 3.45 Å)", "Zn1": "6 Zn (2 at 2.48 and 4 at 2.92 Å), 2 Ge at 2.52 Å and 2 Sr at 3.29 Å", "Zn2": "3 Ge (2 at 2.58 and 1 at 2.63 Å), 4 Zn at 2.92 Å and 4 Sr at 3.45 Å", "Ge": "5 Zn (2 at 2.52, 2 at 2.58 and 1 at 2.63 Å) and 4 Sr at 3.25 Å"}, "lowest_mixture_of_other_formulas": [{"formula": "SrZn2Ge2", "space_group": "P4/nmm", "share_of_atoms": 0.561, "formation_energy_eV_per_atom": -0.422, "structure_is_by_analogy": true}, {"formula": "Sr4Zn51", "space_group": "R-3", "share_of_atoms": 0.294, "formation_energy_eV_per_atom": -0.219, "structure_is_from": "the Materials Project"}, {"formula": "SrZnGe", "space_group": "P6_3/mmc", "share_of_atoms": 0.144, "formation_energy_eV_per_atom": -0.63, "structure_is_by_analogy": true}], "energy_above_that_mixture_meV_per_atom": 10}, "structure": {"cell": {"a": 7.71, "c": 4.24}, "sites": [["Sr", "2c", "1/3", "2/3", 0], ["Zn", "3f", 0.1859, 0, 0], ["Zn", "3g", 0.7033, 0, 0.5], ["Ge", "3g", 0.3618, 0, 0.5]], "relaxed_in": "r²SCAN", "before_relaxation": {"source": "a calculated one, made by putting other elements into a structure from the Materials Project or the Crystallography Open Database and relaxing it with the learned potential PET-OMat", "space_group": "P-62m", "cell": {"a": 7.809, "c": 4.269}, "sites": [["Sr", "2c", "1/3", "2/3", 0], ["Zn", "3f", 0.188, 0, 0], ["Zn", "3g", 0.7086, 0, 0.5], ["Ge", "3g", 0.3672, 0, 0.5]]}}, "notes_on_the_results": {"notes": ["The relaxed crystal is itself among the listed phases, one from OQMD.", "No lower state came from starting with parallel spins."]}, "run_times": {"relaxation_and_ground_state": ["The learned potential PET-MAD, first guess at the structure, which DFT may not use (11 atoms): 18 s on 4 vCPUs (AMD EPYC).", "r²SCAN single point, 5 runs (11 atoms): from 10 s (225 k-points, light settings) to 25 s (588 k-points) on 4 vCPUs (AMD EPYC), summing to 92 s.", "r²SCAN relaxation (11 atoms, 225 k-points, 5 steps): 10 s on 16 vCPUs (AMD EPYC).", "r²SCAN single point with band energies (11 atoms, 225 k-points, bands at 120 k-points): 12 s on 16 vCPUs (AMD EPYC).", "Together these used 13 vCPU-minutes."]}}